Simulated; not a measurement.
{"formula": "V2O3", "space_group": "Iba2", "property": "surface energy and band edges", "of": {"face": "(1 1 1)", "termination": "3 O, with 2 O at 0.20 Å beneath it as cut"}, "method": {"name": "r²SCAN+U (U = 1 eV on V) on a slab", "program": "dft", "known_error": "Magnets with a gap are untested, and on ten faces of other crystals ionisation energies were on average 0.8 eV too low in r²SCAN and 0.4 eV off in HSE06, and up to 1.7 and 1.1 too low. No slab in those tests had a U."}, "notes": ["The slab was started in the crystal's magnetic order, and no other was tried at the face.", "The band edges are the crystal's own, and leave out the face's states in the gap.", "The moments are sizes, for each element's outermost atoms, however deep those lie. Each is within a sphere whose radius is about 0.4 of its atom's shortest bond, so a change in that bond at the face changes the value by that alone.", "The cut breaks 15.7 V–O (1.96 to 2.12 Å) bonds per nm², for the two new faces together.", "The slab is bare and stoichiometric. A learned potential (PET-OMat) chose its cut and starting positions, from which r²SCAN+U relaxed it, with its middle held. A reconstruction may have been missed.", "The remaining notes are on the crystal's structure and ground state.", "The crystal's structure is within 0.1 Å of space group Ibca.", "In our tests on oxides, the gap in r²SCAN with a U missed measured ones by 0.5 eV on average, and was about as often too wide as too narrow.", "r²SCAN+U can choose the wrong magnetic order, or give one to a crystal that really has none.", "With a U, an order of the d orbitals can distort a crystal far more than it really does."], "caution": "Some of these results are doubtful; see the notes after them.", "values": {"surface_energy_J_per_m2": 1.15, "ionisation_energy_eV": 4.78, "electron_affinity_eV": 3.87, "gap_at_face_eV": 0.66, "filled_surface_states_above_valence_top_eV": 0.25, "tensile_surface_stress_averaged_over_directions_N_per_m": 2.3, "outer_atoms_move_out_from_slab_middle_A": {"O": -0.04}, "moment_within_spheres_of_topmost_atoms_μB": {"V": 1.5}, "their_moment_within_spheres_in_the_crystal_μB": {"V": 1.51}}, "structure": {"cell": {"a": 9.404, "b": 9.488, "c": 9.328}, "sites": [["V", "4a", 0, 0, 0], ["V", "4b", 0, 0.5, 0.0611], ["V", "8c", 0.0017, 0.2492, 0.2802], ["V", "8c", 0.2168, 0.2499, 0.0297], ["V", "8c", 0.2489, 0.4688, 0.7807], ["O", "8c", 0.0931, 0.3915, 0.9057], ["O", "8c", 0.0944, 0.1076, 0.154], ["O", "8c", 0.1318, 0.3501, 0.6345], ["O", "8c", 0.1328, 0.1482, 0.4271], ["O", "8c", 0.1401, 0.1211, 0.8761], ["O", "8c", 0.1408, 0.3791, 0.1835]], "relaxed_in": "r²SCAN+U (U = 1 eV on V)", "starting_structure": "a calculated one from the Materials Project", "slab": {"atoms": 240, "thickness_A": 16.3, "surface_cell": {"a": 13.25, "b": 13.31, "gamma": 60.4}}}, "ground_state": {"method": "r²SCAN+U", "program": "dft", "energy_above_hull_meV_per_atom": 0, "magnetic_order": "antiferromagnetic", "kind_of_order_is_decided_in_this_method": false}, "notes_on_the_results": {"notes": ["HSE06 wasn't run on this slab, and so gives no band edges, but it gives the crystal a gap of 2.33 eV.", "In the slab's middle, the orbitals that have a U started from the crystal's own filling. Near its faces they went on from a thinner slab's, which had started from that too. The free atoms were slightly shaken. Some or all of the outer V ions ended in another filling than the crystal's. The outer ions' other fillings weren't searched, and one may lie lower.", "The remaining notes are on the crystal's structure and ground state.", "The crystal's relaxation began in space group Ia-3 with 40 atoms in the primitive cell, and didn't keep that symmetry.", "The magnetic order is undecided, since the lowest states are too close to rank with confidence."]}, "run_times": {"this_property": ["The learned potential PET-OMat, first guess at the structure, which DFT may not use (40 atoms): 11 s on 4 vCPUs (Intel Xeon).", "The learned potential PET-OMat, screening and relaxations of candidate slabs, 4 runs: from 72 s (at most 96 atoms, 1 face) to 6.3 min (at most 200 atoms, 10 faces) on 16 vCPUs (Intel Xeon), summing to 11 min.", "r²SCAN+U relaxation in a fixed cell, 10 runs (spin-polarised): from 2.8 min (40 atoms, 96 k-points, 6 steps) to 24 min (120 atoms, 9 k-points, cell with vacuum, 10 steps) on 16 vCPUs, summing to 1.9 h.", "r²SCAN+U relaxation in a fixed cell (240 atoms, 4 k-points, spin-polarised, cell with vacuum, 6 steps): 26 min on 32 vCPUs (Intel Xeon).", "r²SCAN+U single point, 16 runs (spin-polarised): from 52 s (80 atoms, 4 k-points, cell with vacuum) to 28 min (120 atoms, 16 k-points, cell with vacuum) on 16 vCPUs, summing to 1.9 h.", "r²SCAN+U single point (240 atoms, 9 k-points, spin-polarised, cell with vacuum): 9.5 min on 32 vCPUs (Intel Xeon).", "r²SCAN+U single point with band energies (240 atoms, 9 k-points, bands at 14 k-points, spin-polarised, cell with vacuum): 25 min on 32 vCPUs (Intel Xeon).", "r²SCAN+U single point with band energies, 5 runs (spin-polarised): from 16 s (40 atoms, 3×3×3 k-mesh, bands at 1 k-point) to 14 min (120 atoms, 16 k-points, bands at 20 k-points, cell with vacuum) on 16 vCPUs, summing to 40 min.", "HSE06 single point with band energies (40 atoms, 3×3×3 k-mesh, bands at 3 k-points, spin-polarised): 2.7 min on 32 vCPUs (AMD EPYC).", "HSE06 single point, with its SCF unconverged, 3 runs (80 atoms, 4 k-points, spin-polarised, cell with vacuum): 8.3 to 12 min each on 32 vCPUs, summing to 31 min.", "HSE06 single point, 3 runs (80 atoms, 4 k-points, spin-polarised, cell with vacuum): 2.8 to 6.2 h each on 32 vCPUs (Intel Xeon), summing to 15 h.", "Together these used 609 vCPU-hours.", "These runs were for 4 cuts of its faces together."]}}